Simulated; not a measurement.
{"formula": "BeSnAsP", "space_group": "Cc", "property": "infrared spectrum", "method": {"name": "r²SCAN, from the harmonic vibrations at Γ and the Born charges", "program": "dft", "known_error": "In our tests of r²SCAN on 200 measured infrared and Raman lines of 41 crystals, half of the frequencies were within 1.6% and nine in ten within 7%, soft ones worst, but no intensity was compared with a measurement."}, "notes": ["By symmetry, the optical modes are 10A′ + 11A″, seen in both Raman and infrared spectra.", "Only a few kinds of bond are examined in naming a mode's motion, so it may also stretch others.", "The lines are at their harmonic, transverse frequencies. Stability away from Γ wasn't calculated. Intensities are areas, averaged over directions and for a mole of the formula as it's written. A relative one has the largest as 100. Brackets give the direction of the field that is absorbed. Only the main shares of the kinetic energy are given.", "The values leave out spin–orbit coupling."], "caution": "Some of these results are doubtful; see the notes after them.", "values": {"infrared_active_lines": 21, "strongest_line_cm-1": 559, "its_intensity_km_per_mol": 288, "total_intensity_km_per_mol": 1124, "highest_polar_longitudinal_frequency_cm-1": 575, "lines": [{"frequency_cm-1": 93, "symmetry": "A″ (∥ b)", "relative_intensity": 0, "raman_active": true, "kinetic_energy": "Sn 66%, As 27%"}, {"frequency_cm-1": 93, "symmetry": "A′ (⊥ b)", "relative_intensity": 0, "raman_active": true, "kinetic_energy": "Sn 66%, As 25%"}, {"frequency_cm-1": 126, "symmetry": "A″ (∥ b)", "relative_intensity": 0, "raman_active": true, "kinetic_energy": "Sn 78%"}, {"frequency_cm-1": 134, "symmetry": "A′ (⊥ b)", "relative_intensity": 10, "raman_active": true, "kinetic_energy": "As 56%, Sn 33%"}, {"frequency_cm-1": 156, "symmetry": "A″ (∥ b)", "relative_intensity": 7, "raman_active": true, "kinetic_energy": "As 73%"}, {"frequency_cm-1": 185, "symmetry": "A′ (⊥ b)", "relative_intensity": 18, "raman_active": true, "kinetic_energy": "P 59%, Sn 18%, Be 16%"}, {"frequency_cm-1": 212, "symmetry": "A′ (⊥ b)", "relative_intensity": 2, "raman_active": true, "kinetic_energy": "As 70%, Sn 25%"}, {"frequency_cm-1": 218, "symmetry": "A″ (∥ b)", "relative_intensity": 2, "raman_active": true, "kinetic_energy": "As 75%, Sn 19%"}, {"frequency_cm-1": 232, "symmetry": "A″ (∥ b)", "relative_intensity": 6, "raman_active": true, "kinetic_energy": "As 57%, Sn 42%"}, {"frequency_cm-1": 238, "symmetry": "A′ (⊥ b)", "relative_intensity": 7, "raman_active": true, "kinetic_energy": "As 65%, Sn 29%"}, {"frequency_cm-1": 273, "symmetry": "A″ (∥ b)", "relative_intensity": 6, "raman_active": true, "kinetic_energy": "P 69%, As 17%"}, {"frequency_cm-1": 302, "symmetry": "A′ (⊥ b)", "relative_intensity": 8, "raman_active": true, "kinetic_energy": "P 79%"}, {"frequency_cm-1": 318, "symmetry": "A″ (∥ b)", "relative_intensity": 3, "raman_active": true, "kinetic_energy": "P 75%, Sn 17%"}, {"frequency_cm-1": 334, "symmetry": "A″ (∥ b)", "relative_intensity": 9, "raman_active": true, "kinetic_energy": "P 92%"}, {"frequency_cm-1": 336, "symmetry": "A′ (⊥ b)", "relative_intensity": 21, "raman_active": true, "kinetic_energy": "P 83%"}, {"frequency_cm-1": 460, "symmetry": "A′ (⊥ b)", "relative_intensity": 12, "raman_active": true, "kinetic_energy": "Be 93%", "motion": "stretches Be–As"}, {"frequency_cm-1": 463, "symmetry": "A″ (∥ b)", "relative_intensity": 15, "raman_active": true, "kinetic_energy": "Be 93%", "motion": "stretches Be–As"}, {"frequency_cm-1": 500, "symmetry": "A′ (⊥ b)", "relative_intensity": 89, "raman_active": true, "kinetic_energy": "Be 89%", "motion": "stretches Be–As"}, {"frequency_cm-1": 507, "symmetry": "A″ (∥ b)", "relative_intensity": 53, "raman_active": true, "kinetic_energy": "Be 86%", "motion": "stretches Be–As and Be–P"}, {"frequency_cm-1": 546, "symmetry": "A″ (∥ b)", "relative_intensity": 20, "raman_active": true, "kinetic_energy": "Be 92%", "motion": "stretches Be–P"}, {"frequency_cm-1": 559, "symmetry": "A′ (⊥ b)", "relative_intensity": 100, "raman_active": true, "kinetic_energy": "Be 78%, P 21%", "motion": "stretches Be–P"}]}, "structure": {"cell": {"a": 7.8, "b": 7.793, "c": 6.754, "beta": 125}, "sites": [["Be", "4a", 0, 0.1161, 0], ["Sn", "4a", 0.0118, 0.3711, 0.4994], ["As", "4a", 0.354, 0.152, 0.2493], ["P", "4a", 0.406, 0.4002, 0.7498]], "relaxed_in": "r²SCAN", "starting_structure": "a calculated one from the Open Quantum Materials Database"}, "ground_state": {"method": "r²SCAN", "program": "dft", "energy_above_hull_meV_per_atom": 5, "magnetic_order": "none"}, "notes_on_the_results": {"notes": ["The second strongest line, at 500 cm⁻¹, is 89% as strong as the strongest, so a small error could make them change places.", "The Born charges, as means over directions and each element's atoms, are 1.19 for Be, 2.39 for Sn, −1.62 for As and −1.97 for P. A line's dipole needn't follow from the mean Born charges, since their principal values run from −2.11 to −1.30 for As.", "The remaining notes are on the crystal's structure and ground state.", "At its size, the gap in r²SCAN is typically 20 to 40% too narrow, by our tests, and can be under half the real one."]}, "run_times": {"this_property": ["r²SCAN DFPT Γ-point phonons, permittivity and Born charges with their ground state (8 atoms, 128 k-points, 432-point k-mesh for the density and further k-points of its own for the field's response): 1.9 min on 16 vCPUs (AMD EPYC)."]}}